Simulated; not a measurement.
{"step": "W((CH3)3CN)2* → W(CH3C(CH2)(CH3)N)((CH3)3CN)* + H*", "face": "tetragonal WSi₂(112)", "about": "Part of a network of reactions for the thermal atomic layer deposition of WSi2 on itself. The slab was cut from the crystal at rev-vdW-DF2's lattice (a = 3.226, c = 7.858 Å), and is 8.4 Å thick, with its lowest 57% of atoms held and Si outermost. In rev-vdW-DF2 it had the lowest surface energy of 19 endings of 9 low-index faces that aren't polar, each in its smallest cell, at chemical potentials midway between those of the film's equilibria with its two neighbouring solids. In rev-vdW-DF2's tests of this slab with Cl, CO and an adatom, a finer k-mesh than the energies' moved an energy of adsorption by up to 0.005 eV (0.3%), a wider cell (where the site was the same) by 0.04 eV (2.4%), and more held layers by 0.09 eV (5.5%), where the percentages are of those energies' mean size. Its outer atoms shift off their symmetric places, in patterns that lie within 0.02 eV a cell of one another. The film is taken to be this form of the crystal, though it may grow in another, or be amorphous.", "method": "Plane-wave PAW DFT in our DFT code. rev-vdW-DF2 made the structures and vibrations, from starts that learned potentials proposed, and r²SCAN+rVV10, optB88-vdW and RPBE are single points on those structures. optB88-vdW is close kin to rev-vdW-DF2, so their agreement shows little, and RPBE has no dispersion, so it binds large fragments too weakly. A star marks what is adsorbed. Each fragment is alone in its cell on a clean face, where a film that grows is crowded and rough. Energies are electronic, with no zero-point energy unless they say so. The slab is W32Si80, with its lowest 64 atoms held, in a cell of 1.66 nm² by 27.5 Å, with a dipole correction. Its k-mesh is 2×2 shifted for structures and 3×3 shifted for energies, which are extrapolated from a Gaussian smearing of 0.2 eV. Each energy had a search for lower electronic states. rev-vdW-DF2's also tested for a magnet, and the other methods have spin only where it found one. Wavenumbers are with the slab held still, so by the reduced mass the stretch of a bond to one of its atoms is too low, by up to about half where that atom is much the lighter. Reactants and products are each at their lowest found, and apart, from runs that aren't among those timed here. Atoms count as bonded within 1.22 times the sum of their covalent radii plus 0.1 Å, and hollows of different stacking aren't told apart.", "search": "The learned potential PET-MAD began 18 scans and 40 guesses with the bonds half made, and refined the lowest, which it also tried at 24 other places. Another learned potential climbed from 32 copies of the lowest tops. DFT tried 3 of the lowest paths, and a lower one may exist. Moves between sites and conformers are taken to be faster than the step. One calculator jumped between all these structures, which is the likely cause of any warning on its trajectory's energy.", "known_errors": ["Against 15 barriers of small molecules on Ru, Rh, Ir and NiAl, derived from measurements (three are those of functionals that match molecular beams, one of them RPBE), the mean absolute error was 0.41 eV (46% of the mean size) in rev-vdW-DF2, 0.50 (55%) in r²SCAN+rVV10, 0.35 (39%) in optB88-vdW and 0.16 (18%) in RPBE. On average rev-vdW-DF2 put the 7 from the gas 0.56 eV (77%) too low, the 5 splittings on the surface 0.29 eV (31%) too low and the 3 recombinations 0.28 eV (22%) too high. In rev-vdW-DF2, 29 differences between them of over 0.2 eV (0.87 on average) were 58% off, and 86% had the right sign. So rev-vdW-DF2 missed our pass mark (0.2 eV and 25%, with differences under 50% off and 85% right in sign). RPBE met it. Trends between faces are barely tested. No measured case had a halogen, a precursor or a large ligand, or was on Mo or a silicide.", "In all 26 whole reactions that were checked against tabulated enthalpies (of metal halides, carbonyls and RuO₄), all four methods put the way from the gaseous precursor to the film too far uphill, by a mean 1.6 to 1.9 eV a molecule (47% to 57% of the mean size). Their spread doesn't show this error, and how it's shared among the steps is unknown.", "A random 162 steps were searched again on PET-MAD alone, about three times as hard and from another seed. In rev-vdW-DF2 its top was over 0.1 eV lower (about 14% of a typical barrier) in 24, and that much higher in 11. Only 10 of the lower ones were converged saddles that lead to the products, and those were at most 0.5 eV lower.", "As a test of the program alone, VASP made r²SCAN+rVV10 single points on the same structures for 1099 steps of smaller fragments without spin. Its barriers differed from our DFT code's by a mean 0.004 eV (0.6% of their mean size), and by at most 0.03."], "outcome": "The top is a saddle that was converged on DFT's forces, with a negative curvature along its mode. DFT relaxations from its two sides gave the structures before and after it. Those could stop at 0.05 eV/Å, so either may be a shelf and no true minimum.", "top_above_the_reactants_eV": {"rev-vdW-DF2": 1.51, "r²SCAN+rVV10": 1.53, "optB88-vdW": 1.71, "RPBE": 1.61, "range": "0.20 eV, 13% of their mean size (0.20 eV without RPBE)"}, "reaction_energy_eV": {"rev-vdW-DF2": -0.76, "r²SCAN+rVV10": -0.84, "optB88-vdW": -0.66, "RPBE": -0.75, "range": "0.18 eV, 24% of their mean size (0.18 eV without RPBE)", "signs": "agree"}, "rates": {"about": "By transition-state theory, at kT/h over the highest in free energy of the top and the two sides, with no tunnelling, diffusion or count of equivalent paths. Where two fragments meet, a constant is per site, and is to be multiplied by both coverages. The adsorbate's atoms vibrate harmonically on a rigid slab, with imaginary modes and those under 50 cm⁻¹ raised to that, which understates the entropy of what is loosely bound.", "°C": [200, 300, 400], "forward": {"rev-vdW-DF2_zero_point_change_to_the_top_eV": -0.18, "rev-vdW-DF2_prefactor_over_the_top_at_300_°C_per_s": "2.3e+12", "log10_rate_constant_per_s": {"rev-vdW-DF2": [-1.8, 0.7, 2.5], "r²SCAN+rVV10": [-2.1, 0.5, 2.3], "optB88-vdW": [-3.9, -1.0, 1.0], "RPBE": [-2.9, -0.2, 1.8], "range": [2.1, 1.7, 1.5], "range_without_RPBE": [2.1, 1.7, 1.5]}}, "backward": {"rev-vdW-DF2_zero_point_change_to_the_top_eV": -0.07, "rev-vdW-DF2_prefactor_over_the_top_at_300_°C_per_s": "1.2e+13", "log10_rate_constant_per_s": {"rev-vdW-DF2": [-10.4, -6.3, -3.3], "r²SCAN+rVV10": [-11.5, -7.2, -4.1], "optB88-vdW": [-11.4, -7.1, -4.0], "RPBE": [-11.3, -7.0, -4.0], "range": [1.1, 0.9, 0.8], "range_without_RPBE": [1.1, 0.9, 0.8]}}}, "in_rev-vdW-DF2": {"apart": {"W((CH3)3CN)2*": "W to 3 Si and 1 W; N to 1 Si (×2)", "W(CH3C(CH2)(CH3)N)((CH3)3CN)*": "W to 5 Si and 2 W; C to 1 Si; N to 1 Si", "H*": "H to 1 Si"}, "along_the_path": {"before": {"eV_against_the_top_on_the_structures_mesh": -1.47, "parting_C11–H12_Å": 1.1, "bonded": "W to 5 Si and 1 W; N to 1 Si"}, "top": {"eV_against_the_top_on_the_structures_mesh": 0.0, "parting_C11–H12_Å": 1.5, "bonded": "W to 5 Si and 2 W; C to 1 Si; H to 1 Si; N to 1 Si"}, "after": {"eV_against_the_top_on_the_structures_mesh": -1.62, "parting_C11–H12_Å": 3.25, "bonded": "W to 5 Si and 2 W; C to 1 Si; H to 1 W; N to 1 Si"}}, "at_the_top": {"bonds_to_the_slab_Å": {"W1–Si(s)": [2.55, 2.56, 2.74, 2.88, 2.94], "W1–W(s)": [3.26, 3.37], "C11–Si(s)": [2.15], "H12–Si(s)": [1.69], "N29–Si(s)": [1.79]}, "own_bonds_Å": {"C2–C6": 1.54, "C6–C7": 1.54, "C6–C11": 1.56, "W1–N15": 1.77, "C6–N15": 1.44, "C16–C20": 1.54, "C20–C21": 1.54, "C20–C25": 1.53, "W1–N29": 2.0, "C20–N29": 1.49}, "bader_charge_e": -0.89, "bader_charges_e": {"W1": 1.26, "C2": 0.03, "C6": 0.4, "C7": 0.02, "C11": -0.39, "N15": -1.07, "C16": 0.02, "C20": 0.35, "C21": 0.01, "C25": 0.02, "N29": -1.49}, "work_function_eV": {"clean": 4.64, "with_it": 3.87}, "d_band_centre_of_the_bonded_atoms_when_clean_eV": -0.3, "largest_move_of_a_slab_atom_Å": 0.43, "wavenumbers_cm-1": "1331i 47 58 60 76 104 121 128 135 160 179 198 222 238 242 245 261 289 291 305 307 346 363 387 417 480 499 511 530 564 590 649 765 773 829 897 898 903 907 932 937 981 1010 1017 1047 1063 1112 1149 1159 1191 1192 1212 1219 1336 1342 1346 1352 1366 1374 1417 1421 1422 1424 1428 1439 1440 1444 1450 1455 1495 2912 2920 2931 2935 2944 2947 2988 3000 3002 3007 3009 3010 3016 3016 3020 3021 3032", "structure_Å": "W1 0.00 0.00 0.96; C2 2.42 0.46 4.31; H3 2.13 1.52 4.26; H4 3.39 0.38 4.81; H5 1.67 -0.08 4.92; C6 2.49 -0.16 2.90; C7 2.82 -1.65 3.00; H8 2.02 -2.18 3.55; H9 3.77 -1.80 3.54; H10 2.92 -2.11 2.01; C11 3.59 0.61 2.09; H12 3.25 -0.19 0.86; H13 4.60 0.25 2.34; H14 3.51 1.68 2.35; N15 1.23 0.03 2.24; C16 -3.63 0.20 3.12; H17 -3.40 -0.88 3.10; H18 -4.08 0.45 4.10; H19 -4.38 0.41 2.34; C20 -2.35 1.03 2.91; C21 -2.69 2.53 2.89; H22 -3.13 2.84 3.85; H23 -3.41 2.77 2.09; H24 -1.77 3.12 2.71; C25 -1.37 0.75 4.04; H26 -1.09 -0.32 4.06; H27 -1.83 1.01 5.00; H28 -0.45 1.34 3.92; N29 -1.78 0.65 1.59; Si(s) -0.15 -0.06 -1.77; W(s) -0.93 2.40 -1.22; W(s) 2.30 -0.79 -1.21; Si(s) 1.41 1.61 -0.45; Si(s) -1.80 -1.68 -0.53; Si(s) -2.62 0.95 0.04; Si(s) 0.60 -2.32 0.07; Si(s) 3.68 1.21 0.02"}}, "notes": ["Whatever has over nine atoms other than H is in a wider cell than the rest. Each energy is taken against its own cell's clean slab."], "run_times": ["a search for a fragment's poses with the learned potential PET-MAD (141 atoms): 1,321 s on 16 vCPUs (Intel Xeon).", "a search for a step's saddles with the learned potential PET-MAD (141 atoms): 1,465 s on 16 vCPUs (AMD EPYC).", "rev-vdW-DF2 search for a saddle and its ends in our DFT code, with the learned potential PET-MAD choosing the steps, 2 runs (141 atoms): 1,156 to 2,855 s each on 16 vCPUs (AMD EPYC, Intel Xeon).", "rev-vdW-DF2 relaxation of a slab in our DFT code (112 atoms): 51 s on 16 vCPUs (AMD EPYC).", "rev-vdW-DF2 single point on a slab in our DFT code, with a search for lower electronic states, 3 runs (112 to 141 atoms): 35 to 368 s each on 16 vCPUs (AMD EPYC).", "r²SCAN+rVV10 single point on a slab in our DFT code, with a search for lower electronic states, 2 runs (112 to 141 atoms): 165 to 331 s each on 16 vCPUs (AMD EPYC).", "optB88-vdW single point on a slab in our DFT code, with a search for lower electronic states, 2 runs (112 to 141 atoms): 83 to 110 s each on 16 vCPUs (AMD EPYC).", "RPBE single point on a slab in our DFT code, with a search for lower electronic states, 2 runs (112 to 141 atoms): 60 to 62 s each on 16 vCPUs (AMD EPYC).", "searches for saddles and their ends with a learned potential, and not DFT (141 atoms): 12 s on one shared H100.", "rev-vdW-DF2 force constants of an adsorbate by finite differences in our DFT code, 5 runs (141 atoms): 686 to 1,948 s each on 16 vCPUs (AMD EPYC, Intel Xeon)."]}